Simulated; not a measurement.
{"formula": "Zn2SeS", "space_group": "R3m", "property": "point defect", "of": {"defect": "interstitial H"}, "method": {"name": "DD-RSH-CAM supercell at one k-point, with the atoms held where r²SCAN left them after a search in PBEsol, and corrected for its size", "program": "VASP 6.6.1, with our DFT code for the band gap and the permittivities, and pydefect 0.10.1 for the correction", "known_error": "Hydrogen's levels were 0.13 eV from measured ones on average in eight semiconductors."}, "notes": ["Charges from +1 to −1 were calculated, in a supercell of 48 atoms whose images lie 10.3 Å apart. There, at one mean-value k-point, away from Γ, VASP relaxed eleven defect structures with PBEsol, and then, with r²SCAN, the best at each charge that the defect held. A relaxation stops, often at its first step in the second functional, once it is predicted to gain under 4 meV more in the first or 8 meV in the second, and that gain is counted. One that runs out of steps may have up to 50 meV left. The size correction (after Kumagai and Oba) uses a static permittivity of 9.0 to 9.1 by axis.", "VASP then ran DD-RSH-CAM on four of the defect's structures and on the perfect cell, with the atoms held. Those are the states that were stable in r²SCAN or might become so, and the hybrid hasn't tested any other charge. The valence-band top is the perfect cell's highest level, moved by r²SCAN's step from its k-point to the true top, and the gap of 3.2 eV is DD-RSH-CAM's by our DFT code. DD-RSH-CAM's share of exact exchange falls from 100% at short range to 17% at long range, which is the inverse of the crystal's electronic permittivity, and is half way between at 0.4 Å.", "Only its likeliest places were calculated, so a lower one may have been missed. Only the nearest neighbours are listed, so longer bonds may be left out.", "The remaining notes are on the crystal's structure and ground state.", "The gap in r²SCAN is typically 20 to 30% too narrow, by our tests."], "caution": "Some of these results are doubtful; see the notes after them.", "structure": {"cell": {"a": 3.908, "c": 19.163}, "sites": [["Zn", "3a", 0, 0, 0], ["Zn", "3a", 0, 0, 0.4926], ["Se", "3a", 0, 0, 0.6207], ["S", "3a", 0, 0, 0.1216]], "relaxed_in": "r²SCAN", "starting_structure": "a calculated one from the Materials Project"}, "values": {"host_band_gap_eV": 3.23, "stable_charges": [1, -1], "transition_levels": [{"charges": "+1/-1", "above_valence_band_eV": 2.13, "below_conduction_band_eV": 1.11}]}, "ground_state": {"method": "r²SCAN", "program": "our DFT code", "energy_above_hull_meV_per_atom": 13, "magnetic_order": "none"}, "notes_on_the_results": {"notes": ["As the Fermi level rises through the gap, the defect's charge goes from +1 to −1. (+1/−1) lies 2.13 eV above the valence-band top and 1.11 eV below the conduction-band bottom. It takes more than one electron at once (negative U), and there the charge 0 lies 0.63 eV higher.", "Counting from the valence-band top, the study from r²SCAN's energies, in HSE06's gap of 2.6 eV, has (+1/−1) at 1.66 eV. That puts (+1/−1) 0.95 eV below HSE06's conduction-band bottom.", "At a charge of +1, it has 1 S at 1.35 Å, and one Zn atom has moved 0.8 Å away from it. At a charge of −1, it has 2 Zn at 1.70 to 1.80 Å.", "Another form of this crystal is 3 meV per atom lower, so this one may be unstable to a distortion that this supercell can't hold."]}, "run_times": {"this_property": ["Our DFT code, r²SCAN DFPT permittivity and Born charges with their ground state (4 atoms, 196 k-points, further k-points of its own for the field's response): 28 s on 4 vCPUs (AMD EPYC).", "Our DFT code, RPA@r²SCAN dielectric matrix at one q-point with its ground state (4 atoms, 4 k-points, 758 empty bands, 150 eV screening cutoff): 7 s on 4 vCPUs (AMD EPYC).", "Our DFT code, DD-RSH-CAM single point (4 atoms, 108 k-points): 15 s on 16 vCPUs (AMD EPYC).", "Our DFT code, r²SCAN single point (4 atoms, 108 k-points): 5 s on 4 vCPUs (AMD EPYC).", "Our DFT code, HSE06 single point (4 atoms, 108 k-points): 12 s on 16 vCPUs (AMD EPYC).", "Our DFT code, r²SCAN single point with band energies (4 atoms, 256 k-points, bands at 4 k-points): 6 s on 4 vCPUs (AMD EPYC).", "Our DFT code, r²SCAN DFPT Γ-point phonons, permittivity and Born charges with their ground state (4 atoms, 196 k-points, further k-points of its own for the field's response): 41 s on 4 vCPUs (AMD EPYC).", "pydefect, finite-size charge corrections, 17 runs: 2 to 3 s each on 4 vCPUs (AMD EPYC), summing to 40 s.", "Its runs, timed or not, include those on the perfect crystal, and the semilocal search for the defect's structures."]}}